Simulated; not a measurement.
{"formula": "Ag3TiS4", "space_group": "P-43m", "property": "Bader charges", "method": {"name": "r²SCAN+rVV10, with Bader's analysis of the density", "program": "our DFT code", "known_error": "In our tests on over 100 crystals, our DFT code's and VASP's mean charges of an element differed by 0.01 e in the median, and by about 0.3 e at most, in perchlorates, where our DFT code's match a calculation with all the electrons."}, "notes": ["A Bader charge is not an oxidation state: in a salt it's usually smaller, and in an alloy it also counts how the atoms share the space.", "Our own script averages the atoms' charges, and gives any maximum of the density on a bond between two like atoms of a non-metal or metalloid to those atoms.", "Electrons between the atoms, as in an electride, count as an atom's unless the density has a maximum there."], "structure": {"cell": {"a": 5.97}, "sites": [["Ag", "3c", 0, 0.5, 0.5], ["Ti", "1b", 0.5, 0.5, 0.5], ["S", "4e", 0.2781, 0.2781, 0.2781]], "relaxed_in": "r²SCAN+rVV10", "starting_structure": "a calculated one from the Alexandria database"}, "values": {"mean_charges_e": {"Ag": 0.44, "Ti": 1.71, "S": -0.76}, "mean_basin_volumes_Å3": {"Ag": 22.8, "Ti": 9.6, "S": 31.1}}, "ground_state": {"method": "r²SCAN+rVV10", "program": "our DFT code", "energy_above_hull_meV_per_atom": 116, "magnetic_order": "none"}, "notes_on_the_results": {"notes": ["The basins leave out 5% of the cell, where the density is under 0.001 electrons per bohr³."]}, "run_times": {"this_property": ["Our DFT code, r²SCAN+rVV10 single point with Bader charges (8 atoms, 500 k-points): 28 s on 4 vCPUs (AMD EPYC)."]}}